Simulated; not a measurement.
{"formula": "Sc2Rh5ZnB2", "space_group": "P4/mbm", "property": "surface energy and work function", "of": {"face": "(1 1 0)", "termination": "half a plane of Zn, with ScRh2 at 0.97 Å beneath it as cut"}, "method": {"name": "r²SCAN on a slab", "program": "dft", "known_error": "In our r²SCAN tests, work functions were 0.2 eV too low on average and up to 0.7 (37 faces of 16 crystals), and five elements' mean surface energies within 21% of measurement; compounds' are untested."}, "notes": ["The surface stress is rough: in our test on one face of a metal, it went from 0.8 to 1.9 N/m with the mesh and the thickness.", "The cut leaves half of one plane on each side, and a face that ends in a whole plane can have very different values.", "The cut breaks 20.1 Rh–Zn (2.60 Å), 20.1 Sc–Rh (2.83 Å), 10.0 Rh–Rh (2.99 Å) and 5.0 Sc–B (2.60 Å) bonds per nm², for the two new faces together.", "The slab is bare and stoichiometric. A learned potential (PET-OMat) chose its cut and starting positions, from which r²SCAN relaxed it. A reconstruction may have been missed, and no other thickness was tried."], "structure": {"cell": {"a": 9.277, "c": 3.038}, "sites": [["Sc", "4g", 0.1754, 0.6754, 0], ["Rh", "2c", 0, 0.5, 0.5], ["Rh", "8j", 0.0705, 0.2169, 0.5], ["Zn", "2a", 0, 0, 0], ["B", "4g", 0.374, 0.874, 0]], "relaxed_in": "r²SCAN", "starting_structure": "a calculated one from the Materials Cloud three-dimensional crystals database, as copied in the data set Massive Atomic Diversity", "slab": {"atoms": 40, "thickness_A": 13.1, "surface_cell": {"a": 3.04, "b": 13.12, "gamma": 90.0}}}, "values": {"surface_energy_J_per_m2": 2.11, "work_function_eV": 4.13, "tensile_surface_stress_averaged_over_directions_N_per_m": 1.8, "outer_atoms_move_out_from_slab_middle_A": {"Zn": -0.13}}, "ground_state": {"method": "r²SCAN", "program": "dft", "energy_above_hull_meV_per_atom": 0, "magnetic_order": "none"}, "notes_on_the_results": {"notes": ["Another cut of this face gives 2.14 J/m², as the mean of its two sides."]}, "run_times": {"this_property": ["The learned potential PET-OMat, first guess at the structure, which DFT may not use (20 atoms): 8 s on 4 vCPUs (Intel Xeon).", "The learned potential PET-OMat, screening and relaxations of candidate slabs, 3 runs (at most 112 atoms): from 55 s (1 face) to 2.2 min (9 faces) on 16 vCPUs, summing to 4.1 min.", "r²SCAN relaxation in a fixed cell, 2 runs (40 atoms, 36 k-points, cell with vacuum, 4 steps): 3.4 to 5.8 min each on 4 vCPUs (Intel Xeon).", "r²SCAN relaxation in a fixed cell, 4 runs (cell with vacuum): from 59 s (40 atoms, 48 k-points, 4 steps) to 6.7 min (60 atoms, 24 k-points, 5 steps) on 16 vCPUs (Intel Xeon), summing to 11 min.", "r²SCAN single point (40 atoms, 90 k-points, cell with vacuum): 5 s on one H100 GPU.", "r²SCAN single point, 4 runs: from 82 s (20 atoms, 864 k-points) to 4.8 min (40 atoms, 90 k-points, cell with vacuum) on 4 vCPUs, summing to 12 min.", "r²SCAN single point, 4 runs (cell with vacuum): from 1.8 min (40 atoms, 108 k-points) to 2.8 min (60 atoms, 54 k-points) on 16 vCPUs, summing to 8.7 min.", "Together these used 7.7 vCPU-hours and 5 s of an H100.", "These runs were for 6 cuts of its faces together."]}}